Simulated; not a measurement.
{"formula": "Pd21Sn2P6", "space_group": "Fm-3m", "property": "orbital make-up of the electronic states", "method": {"name": "r²SCAN, with Löwdin's projections of the states", "program": "our DFT code", "known_error": "In our tests on 61 crystals, our DFT code and VASP agreed within 0.05 eV on a centre and 1 point on a share nine times in ten, but another choice of orbitals often changes a share by 10 to 60% of itself, and typically moves a centre by 0.1 eV, or by 0.3 for an early metal's d and 0.7 for a metal's p."}, "notes": ["Our DFT code projects the states on free atoms' orbitals, made orthogonal by Löwdin's method, and our own script averages over energy, so counts and shares are approximate.", "A shell's centre is the mean energy of the middle 80% of its filled states, over all its element's atoms, and its marks are the means around their 10% and 90% points. Its count includes its share of the bonds, so a formally empty shell has one too.", "Energies are from the Fermi level, and states are counted down to −12 eV, or −17 for Sn 5s, Sn 5p and P 3p. A shell may have gaps between its marks, so its centre is a mean and needn't be a level. Weight in a distant band can pull a mark far out, and the centre too.", "Densities of states are of both spins, and are converged to about 5%, except beside narrow peaks and in dips. Those at the Fermi level are averaged over about 0.1 eV, so beside a steep edge they take in its tail.", "The rest of the states lies in shells that aren't named, such as most elements' outer s, or in no orbital, as between the atoms. Most metals' empty p shells aren't projected on, so their neighbours' counts and shares take in part of that weight.", "These states are calculated without spin–orbit coupling, which would split Sn 5p."], "structure": {"cell": {"a": 12.057}, "sites": [["Pd", "4a", 0, 0, 0], ["Pd", "32f", 0.3823, 0.3823, 0.3823], ["Pd", "48h", 0, 0.1722, 0.1722], ["Sn", "8c", 0.25, 0.25, 0.25], ["P", "24e", 0.2613, 0, 0]], "relaxed_in": "r²SCAN", "starting_structure": "a calculated one from the Alexandria database"}, "values": {"filled_shells": {"Pd 4d": {"electrons_per_atom": 9.2, "centre_eV": -3.33, "lower_mark_eV": -5.6, "upper_mark_eV": -1.3}, "Sn 5s": {"electrons_per_atom": 1.6, "centre_eV": -7.19, "lower_mark_eV": -8.7, "upper_mark_eV": -0.8}, "Sn 5p": {"electrons_per_atom": 2.4, "centre_eV": -3.84, "lower_mark_eV": -5.5, "upper_mark_eV": -1.0}, "P 3p": {"electrons_per_atom": 3.5, "centre_eV": -5.62, "lower_mark_eV": -7.4, "upper_mark_eV": -1.2}}, "states_at_the_fermi_level_per_eV_per_atom": 0.21, "mean_states_per_eV_per_atom_in_ranges_from_the_fermi_level": {"−1.5 to 0 eV": 0.66, "−0.3 to 0 eV": 0.15, "0 to 0.3 eV": 0.4, "0 to 1.5 eV": 0.36}, "shares_at_the_fermi_level_percent": {"Pd 4d": 52, "P 3p": 19, "Sn 5p": 11, "Sn 5s": 1, "the rest": 17}, "states_at_the_fermi_level_per_eV_per_atom_of_its_element": {"Pd 4d": 0.15, "Sn 5s": 0.033, "Sn 5p": 0.32, "P 3p": 0.19}}, "ground_state": {"method": "r²SCAN", "program": "our DFT code", "energy_above_hull_meV_per_atom": 18, "magnetic_order": "none"}, "notes_on_the_results": {"notes": ["Within 1.5 eV of the Fermi level the density of states, per eV and atom and averaged over about 0.1 eV, is highest (1.20) at the lower end of that range. Within 1.5 eV of the Fermi level it is lowest (0.14) at −0.10 eV."]}, "run_times": {"this_property": ["Our DFT code, r²SCAN single point with density of states (29 atoms, 5×5×5 k-mesh, 10×10×10 k-mesh for the density of states): 34 s on 16 vCPUs (AMD EPYC)."]}}